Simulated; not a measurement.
{"material": "C2/c Nb₂O₅(100) on Fm-3m Cu(110)", "what": "A dielectric film's permittivity, and the inverse capacitance of its ideal interface, calculated in r²SCAN+rVV10", "check_against_measurements": "The interface capacitance from this method failed its check against measurements, so it is only an ideal, abrupt interface's and shouldn't be taken for a real device's. On six measured capacitors it did worse than guessing, being about 60 m²/F too low for two of amorphous Al₂O₃, for which sapphire stood in, and from 7 too low to 9 too high for the others. The permittivities were far better than guessing, but also missed the bars that were set beforehand: the static one through a few crystals with soft modes, and the electronic one narrowly.", "cell": {"method": "Both lattices are from r²SCAN+rVV10 in VASP, and the electrode is strained to fit the film. This is the pair's smallest fit, whose faces needn't be those that would grow. The learned potential PET-MAD, with D3's dispersion, relaxed 32 placings and chose the endings and how the two lie. r²SCAN+rVV10 in our DFT code then relaxed the stack to 0.01 eV/Å, within any symmetry that it nearly had, and with the electrode's last 3 Å held where that potential left it. The DFT runs have no spin. It wasn't searched for unstable modes, and nothing tests whether the two would react.", "film": {"bulk_lattice_lengths_A": [12.77, 4.868, 5.545], "atoms": 112, "thickness_between_outer_atoms_A": 23.7, "plane_at_the_interface_before_relaxing": "4 O"}, "electrode": {"bulk_lattice_lengths_A": [3.569, 3.569, 3.569], "atoms": 48, "thickness_between_outer_atoms_A": 8.6, "plane_at_the_interface_before_relaxing": "6 Cu", "strain_in_the_plane": "+3.6% and −3.6%"}, "shortest_distance_across": "1.92 Å, from the electrode's Cu to the film's O"}, "with_frozen_ions": {"method": "r²SCAN+rVV10, with electrons and then holes drawn in by a charged sheet over the film. The ions are frozen.", "program": "our DFT code", "no_value": "The gate changed the filling of the film's own levels by more than our limit, which is 2% of the added carriers, with both electrons and holes. That says nothing of a real stack's leakage, since this functional's gaps are too narrow and the levels may belong to the film's cut faces."}, "bulk_crystal": {"method": "The dielectric response of the film's bulk crystal in r²SCAN+rVV10, along the film's normal, at 0 K and in a fixed cell", "program": "our DFT code", "known_error": "Against measurements, the electronic value was 5% too high on average (41 crystals). The static one was a median of 5% off (43), but up to 60% too high where a mode is soft, and over three times too high in rutile.", "pressure_at_this_lattice_GPa": 0.1, "static_permittivity": 39.3, "electronic_permittivity": 5.78}, "structure": {"about": "As relaxed above. The first 112 atoms are the film's.", "cell_in_the_plane_A": [[4.868, 0.0], [0.0, 11.089]], "symbols": "O O Nb Nb O O O O O O Nb Nb O O O O Nb Nb O O O O O O Nb Nb O O O O Nb Nb O O O O O O Nb Nb O O O O Nb Nb O O O O O O Nb Nb O O O O Nb Nb O O O O O O Nb Nb O O O O Nb Nb O O O O O O Nb Nb O O O O Nb Nb O O O O O O Nb Nb O O O O Nb Nb O O O O O O Nb Nb O O Cu Cu Cu Cu Cu Cu Cu Cu Cu Cu Cu Cu Cu Cu Cu Cu Cu Cu Cu Cu Cu Cu Cu Cu Cu Cu Cu Cu Cu Cu Cu Cu Cu Cu Cu Cu Cu Cu Cu Cu Cu Cu Cu Cu Cu Cu Cu Cu", "positions_A": "2.71 3.13 40.02; 2.37 0.36 40.02; 3.62 1.50 39.23; 1.46 4.28 39.23; 4.86 0.10 39.21; 0.22 2.87 39.21; 2.04 4.39 37.43; 3.04 1.62 37.43; 0.38 0.76 36.10; 4.70 3.53 36.10; 1.36 4.84 35.71; 3.72 2.06 35.71; 2.19 2.96 34.89; 2.89 0.19 34.89; 0.45 4.67 33.80; 4.62 1.90 33.80; 1.28 2.79 32.99; 3.79 0.02 32.99; 2.26 1.33 32.60; 2.81 4.11 32.60; 4.49 0.49 31.26; 0.59 3.26 31.26; 2.82 2.42 29.92; 2.26 5.19 29.92; 3.80 0.96 29.54; 1.28 3.73 29.54; 4.62 4.62 28.72; 0.46 1.85 28.72; 2.89 0.80 27.63; 2.19 3.57 27.63; 3.72 4.46 26.82; 1.36 1.69 26.82; 4.70 3.00 26.43; 0.38 0.23 26.43; 2.05 2.15 25.07; 3.03 4.92 25.08; 0.39 4.08 23.72; 4.69 1.32 23.73; 1.36 2.60 23.36; 3.72 -0.17 23.38; 2.18 0.73 22.52; 2.90 3.49 22.52; 0.46 2.46 21.41; 4.62 -0.31 21.45; 1.29 0.56 20.66; 3.78 3.34 20.64; 2.23 4.63 20.25; 2.84 1.86 20.24; 4.29 3.82 18.80; 0.68 1.09 18.87; 2.87 0.04 17.29; 2.36 2.71 16.71; 3.82 3.96 17.01; 1.26 1.11 17.10; 4.78 2.33 16.39; 0.30 5.14 16.34; 2.71 8.68 40.02; 2.37 5.91 40.02; 3.62 7.05 39.23; 1.46 9.82 39.23; 4.86 5.64 39.21; 0.22 8.41 39.21; 2.04 9.94 37.43; 3.04 7.17 37.43; 0.38 6.30 36.10; 4.70 9.07 36.10; 1.36 10.38 35.71; 3.72 7.61 35.71; 2.19 8.51 34.89; 2.89 5.73 34.89; 0.45 10.22 33.80; 4.62 7.45 33.80; 1.28 8.34 32.99; 3.79 5.57 32.99; 2.26 6.88 32.60; 2.81 9.65 32.60; 4.49 6.04 31.26; 0.59 8.81 31.26; 2.81 7.97 29.92; 2.26 10.74 29.92; 3.79 6.50 29.55; 1.28 9.28 29.54; 4.62 10.17 28.72; 0.45 7.39 28.72; 2.89 6.34 27.63; 2.19 9.11 27.63; 3.71 10.00 26.83; 1.36 7.23 26.83; 4.69 8.54 26.43; 0.38 5.77 26.43; 2.05 7.70 25.10; 3.03 10.48 25.09; 0.37 9.62 23.74; 4.70 6.84 23.74; 1.35 8.14 23.39; 3.72 5.36 23.37; 2.19 6.27 22.54; 2.88 9.05 22.55; 0.46 7.98 21.46; 4.61 5.22 21.43; 1.29 6.11 20.68; 3.78 8.87 20.70; 2.26 10.19 20.22; 2.82 7.42 20.22; 4.55 9.36 18.98; 0.63 6.50 18.89; 2.71 5.58 16.76; 2.36 8.32 17.37; 3.85 9.50 17.26; 1.23 6.80 17.15; 4.78 7.93 16.43; 0.44 10.59 16.39; 1.38 0.40 6.00; 0.16 2.25 7.11; 1.38 0.40 8.41; 0.16 2.25 9.63; 1.38 0.39 10.88; 0.16 2.25 12.09; 1.38 0.44 13.38; 0.11 2.27 14.48; 1.38 7.79 6.00; 0.16 9.64 7.11; 1.38 7.79 8.41; 0.16 9.64 9.66; 1.38 7.79 10.89; 0.17 9.63 12.18; 1.39 7.77 13.44; 0.15 9.71 14.61; 1.38 4.09 6.00; 0.16 5.94 7.11; 1.38 4.10 8.41; 0.16 5.95 9.64; 1.38 4.11 10.86; 0.16 5.96 12.12; 1.38 4.09 13.31; 0.20 5.85 14.52; 3.81 0.40 6.00; 2.60 2.25 7.11; 3.81 0.40 8.41; 2.60 2.25 9.66; 3.82 0.39 10.88; 2.60 2.24 12.15; 3.79 0.42 13.37; 2.54 2.32 14.61; 3.81 7.79 6.00; 2.60 9.64 7.11; 3.81 7.79 8.41; 2.60 9.64 9.63; 3.81 7.80 10.89; 2.59 9.63 12.08; 3.83 7.79 13.43; 2.59 9.66 14.47; 3.81 4.09 6.00; 2.60 5.94 7.11; 3.81 4.10 8.41; 2.60 5.95 9.66; 3.81 4.11 10.87; 2.60 5.97 12.17; 3.79 4.10 13.35; 2.63 5.89 14.63"}, "run_times": ["structure search with the learned potential PET-MAD and D3 (160 atoms): 326 s on 16 vCPUs (AMD EPYC).", "r²SCAN+rVV10 relaxation of the stack in our DFT code (160 atoms): 1,312 s on 32 vCPUs (AMD EPYC).", "r²SCAN+rVV10 gating of the stack with frozen ions in our DFT code, 2 runs (160 atoms): 769 to 960 s each on 32 vCPUs (AMD EPYC).", "r²SCAN+rVV10 dielectric response of the bulk crystal in our DFT code (14 atoms): 146 s on 16 vCPUs (AMD EPYC)."]}